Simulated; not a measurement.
{"formula": "Mg4Ta2O9", "space_group": "P-3c1", "property": "the phonon spectrum, its stability, and the vibrational entropy and zero-point energy", "method": {"name": "harmonic phonons, starting from the crystal as relaxed in r²SCAN", "program": "dft", "settings": {"functional": "PBEsol"}, "run_in": "PBEsol", "as_run": ["The crystal was first relaxed again in that method, from 10.76 to 10.78 Å³ per atom.", "The LO–TO splitting is from Born charges and ε∞ found by perturbation theory with PBEsol."], "by_quantity": ["standard entropy: PBEsol, harmonic, at 298 K, on the crystal relaxed again in that", "heat capacity: PBEsol, harmonic, at constant volume, at 298 K, on the crystal relaxed again in that", "highest phonon at Γ without LO–TO splitting: PBEsol, harmonic, on the crystal relaxed again in that"], "in_general": "Force constants come from frozen waves, after relaxing the crystal again if the functional is another, and the LO–TO splitting from Born charges. Anharmonicity is left out, so a structure that heat keeps stable can have imaginary modes. Soft modes depend strongly on the cell, and therefore on the functional. Nine in ten simple crystals' entropies lie within 6% of measured ones (76 tests; CRC Handbook; Robie and Hemingway, 1995). The DFT code gives the forces and Born charges. Our own scripts find the force constants and frequencies at the calculated wavevectors. phonopy interpolates between them, and the scripts sum over its modes."}, "notes": ["Harmonic phonons with PBEsol, by frozen waves at 4 distinct wavevectors, interpolated by phonopy from a superlattice that is at least 10 Å across. The crystal was first relaxed again in that method, from 10.76 to 10.78 Å³ per atom. The LO–TO splitting is from Born charges and ε∞ found by perturbation theory with PBEsol.", "Dispersion: every mode's frequency in cm⁻¹ along three lines from Γ, in the reciprocal axes of the conventional cell, up to the wave that doubles the primitive cell. A point with * is interpolated. At ζ = 0 the modes have the field of a long wave along that line."], "structure": {"cell": {"a": 5.155, "c": 14.029}, "sites": [["Mg", "4d", "1/3", "2/3", 0.0162], ["Mg", "4d", "1/3", "2/3", 0.3094], ["Ta", "4c", 0, 0, 0.1427], ["O", "6f", 0.2885, 0, 0.25], ["O", "12g", 0.0287, 0.3467, 0.9153]], "relaxed_in": "r²SCAN", "starting_structure": "a measured one from the Crystallography Open Database"}, "values": {"has_no_imaginary_phonon_by_PBEsol": true, "lowest_optical_phonon_at_Γ_(negative_if_imaginary)_by_PBEsol_in_cm⁻¹": 74, "highest_phonon_at_Γ_without_the_LO_shift_by_PBEsol_in_cm⁻¹": 801, "lowest_phonon_among_the_waves_that_double_the_cell_(negative_if_imaginary)_by_PBEsol_in_cm⁻¹": 40, "most_imaginary_phonon_(negative_or_0_if_there_is_none)_by_PBEsol_in_cm⁻¹": 0, "top_of_the_phonon_spectrum_by_PBEsol_in_cm⁻¹": 801, "mean_phonon_frequency_by_PBEsol_in_cm⁻¹": 381, "ratio_of_the_lowest_phonon_gap's_upper_edge_to_its_lower_(1_if_there_is_no_gap)_by_PBEsol": 1.21, "zero-point_energy_by_PBEsol_in_meV_per_atom": 70.8, "vibrational_entropy_at_298_K_by_PBEsol_in_J/(K·mol_of_atoms)": 17.0, "harmonic_heat_capacity_at_298_K_by_PBEsol_in_J/(K·mol_of_atoms)": 18.6}, "notes_on_the_results": {"notes": ["Structure in PBEsol: {\"group\": \"P-3c1\", \"cell\": {\"a\": 5.161, \"c\": 14.014}, \"sites\": [[\"Mg\", \"4d\", \"1/3\", \"2/3\", 0.0166], [\"Mg\", \"4d\", \"1/3\", \"2/3\", 0.3091], [\"Ta\", \"4c\", 0, 0, 0.1427], [\"O\", \"6f\", 0.2878, 0, 0.25], [\"O\", \"12g\", 0.0294, 0.3469, 0.9153]]} Neighbours: Mg1 has 6 O (3 at 2.07 and 3 at 2.15 Å) [MgO₆ octahedron, angles 81 to 100°]. Mg2 has 6 O (3 at 2.03 and 3 at 2.19 Å) [MgO₆ octahedron, angles 79 to 104°]. Ta has 6 O (3 at 1.90 and 3 at 2.11 Å) [TaO₆ octahedron, uneven bonds, angles 75 to 103°]. O1 has 2 Mg at 2.03 Å and 2 Ta at 2.11 Å. O2 has 1 Ta at 1.90 Å and 3 Mg (1 at 2.07, 1 at 2.15 and 1 at 2.19 Å). The shortest Mg–Mg distance is 2.91 Å, Ta–Ta 3.01 Å and Mg–Ta 3.06 Å.", "Stability: no mode is imaginary at the wavevectors that were calculated, and the interpolation finds none between them, though it can miss a weak instability to a uniform strain.", "At Γ the optical modes are at 74 (×2), 80 (×2), 114 (×2), 116, 186, 189, 193, 207, 210 (×2), 216, 230 (×2), 243, 245 (×2), 255 (×2), 269, 283, 289 (×2), 296 (×2), 297 (×2), 311 (×2), 316, 318 (×2), 323, 327 (×2), 345, 351, 353 (×2), 353 (×2), 363, 372 (×2), 375 (×2), 377, 383, 391 (×2), 399, 403 (×2), 408 (×2), 419 (×2), 423, 442, 454, 471 (×2), 473 (×2), 498, 568 (×2), 569 (×2), 601, 616 (×2), 618 (×2), 622, 627, 663 (×2), 664 (×2), 681, 751, 796, 798 and 801 cm⁻¹. That is without the field of a longitudinal wave, which raises no mode above the highest. No mode elsewhere is higher.", "On the zone's boundary, where a wave doubles the cell, the lowest mode at each point is 40 cm⁻¹ at A, 92 cm⁻¹ at M and 98 cm⁻¹ at L. The softest has 62% of its kinetic energy on Ta, 23% on O and 15% on Mg, and moves the atoms mostly perpendicular to c.", "Branches, with each element's share of their kinetic energy: 10 from 0 to 143 cm⁻¹ (79% Ta, 13% O); 80 from 173 to 801 cm⁻¹ (66% O, 29% Mg). The gap between them is 30 cm⁻¹ wide, and the frequency of its upper edge is 1.21 times that of its lower edge.", "The mean frequency is 381 cm⁻¹. By element it is 314 for Mg, 179 for Ta and 455 for O. At 298 K the root-mean-square displacement along one axis, averaged over all directions, is 0.074 Å for Mg, 0.058 Å for Ta and 0.074 Å for O.", "The zero-point energy is 70.8 meV per atom, and the vibrational free energy, with it, is 49 meV per atom at 298 K, −29 at 600 K and −188 at 1000 K. At 298 K the entropy is 17.0 and the heat capacity at constant volume 18.6 J/(K·mol of atoms), which is 75% of 3R. These leave out anharmonicity and thermal expansion.", "Along (ζ, 0, 0), ζ = 0: 0 (×3), 74, 75, 80 (×2), 114 (×2), 116, 186, 189, 193, 207, 210, 211, 216, 230, 231, 243, 245 (×2), 255 (×2), 269, 283, 289, 294, 296, 297 (×2), 311 (×2), 316, 317, 318 (×2), 323, 327 (×2), 345, 351, 353, 353 (×2), 355, 363, 372 (×2), 375, 377, 383, 385, 391 (×2), 399, 403, 408 (×2), 416, 419, 423, 441, 442, 454, 471, 473 (×2), 498, 531, 568 (×2), 569 (×2), 601, 616, 617, 618, 622, 627, 663 (×2), 664 (×2), 681, 751, 780, 796, 798, 801; ζ = 1/4*: 56, 64, 80, 94, 99, 109, 110, 110, 116, 119, 184, 188, 192, 200, 204, 211, 216, 223, 226, 235, 247, 249, 254, 258, 266, 268, 281, 282, 284, 286, 288, 293, 301, 312, 313, 317, 318, 324, 325, 328, 340, 345, 352, 353, 355, 358, 359, 365, 376, 382, 382, 383, 388, 389, 397, 402, 407, 408, 411, 416, 433, 438, 439, 443, 450, 456, 478, 478, 529 (×2), 546, 549, 565, 565, 578, 582, 606, 612, 628, 629, 664, 665, 680, 682, 735, 758, 773, 784, 792, 796; ζ = 1/2: 92, 101, 102, 102, 103, 109, 112, 119, 128, 143, 174, 180, 192, 197, 202, 203, 204, 213, 215, 229, 232, 247, 251, 261, 261, 270, 275, 279, 280, 290, 291, 294, 295, 296, 301, 316, 318, 326, 326, 331, 331, 332, 348, 350, 358, 362, 369, 370, 374, 378, 383, 383, 387, 387, 400, 401, 410, 413, 416, 424, 426, 429, 441, 453, 453, 462, 485, 489, 512, 513, 527, 529, 568, 569, 578, 584, 594, 600, 645, 652, 655, 658, 697, 701, 754, 759, 762, 763, 791, 793.", "Along (ζ, ζ, 0), ζ = 0: as above; ζ = 1/3*: 100, 100 (×2), 103 (×2), 109, 127 (×2), 129 (×2), 173, 174, 184 (×2), 198 (×2), 199, 204, 205, 213, 241 (×2), 266 (×2), 268, 272 (×2), 279, 288 (×2), 292, 296, 297 (×2), 311 (×2), 315 (×2), 321 (×2), 346 (×2), 353, 359, 362, 365, 366 (×2), 379 (×2), 381, 383, 387, 395 (×2), 397, 419 (×2), 422, 429, 437 (×2), 443 (×2), 451 (×2), 492, 495 (×2), 496 (×2), 522, 577 (×2), 581 (×2), 592, 602, 644 (×2), 650 (×2), 731 (×2), 739 (×2), 756, 769, 786, 794; ζ = 1/2: 92, 101, 102, 102, 103, 109, 112, 119, 128, 143, 174, 180, 192, 197, 202, 203, 204, 213, 215, 229, 232, 247, 251, 261, 261, 270, 275, 279, 280, 290, 291, 294, 295, 296, 301, 316, 318, 326, 326, 331, 331, 332, 348, 350, 358, 362, 369, 370, 374, 378, 383, 383, 387, 387, 400, 401, 410, 413, 416, 424, 426, 429, 441, 453, 453, 462, 485, 489, 512, 513, 527, 529, 568, 569, 578, 584, 594, 600, 645, 652, 655, 658, 697, 701, 754, 759, 762, 763, 791, 793.", "Along (0, 0, ζ), ζ = 0: 0 (×3), 74 (×2), 80 (×2), 114 (×2), 116, 186, 189, 193, 207, 210 (×2), 216, 230 (×2), 243, 245 (×2), 255 (×2), 269, 289 (×2), 296 (×2), 297 (×2), 307, 311 (×2), 316, 318 (×2), 327 (×2), 345, 351, 353 (×2), 353 (×2), 363, 363, 372 (×2), 375 (×2), 377, 391 (×2), 399, 403 (×2), 408 (×2), 409, 419 (×2), 442, 454, 471 (×2), 473 (×2), 498, 512, 568 (×2), 569 (×2), 616 (×2), 618 (×2), 622, 627, 663 (×2), 664 (×2), 681, 681, 793, 796, 798, 801; ζ = 1/4*: 20 (×2), 39, 59 (×2), 93 (×2), 104, 112 (×2), 188, 190, 194, 203, 212 (×2), 223, 225 (×2), 240, 249 (×2), 256 (×2), 272, 289 (×2), 294 (×2), 296, 299 (×2), 308 (×2), 321 (×2), 325, 327 (×2), 342, 352, 354 (×2), 354 (×2), 358, 368, 372 (×2), 373 (×2), 376, 392 (×2), 400 (×2), 401, 408, 411 (×2), 418 (×2), 444, 452, 472 (×2), 473 (×2), 501, 511, 568 (×2), 569 (×2), 616 (×2), 618 (×2), 623, 626, 663 (×2), 664 (×2), 681, 681, 793, 795, 799, 801; ζ = 1/2: 40 (×4), 75 (×2), 104 (×4), 190 (×2), 197 (×2), 217 (×4), 233 (×2), 254 (×4), 283 (×2), 290 (×4), 302 (×4), 325 (×4), 335 (×2), 354 (×4), 355 (×2), 372 (×4), 372 (×2), 396 (×4), 405 (×2), 415 (×4), 448 (×2), 472 (×4), 506 (×2), 569 (×4), 617 (×4), 625 (×2), 664 (×4), 681 (×2), 794 (×2), 800 (×2)."]}, "run_times": {"this_calculation": ["PBEsol single point, 3 runs (30 atoms): from 3 s (36 k-points) to 6 s (144 k-points) on 4 vCPUs (AMD EPYC), summing to 14 s.", "PBEsol single point, 70 runs: from 6 s (30 atoms, 72 k-points) to 52 s (60 atoms, 36 k-points) on 16 vCPUs, summing to 26 min.", "PBEsol relaxation (30 atoms, 36 k-points, 5 steps): 16 s on 4 vCPUs (AMD EPYC).", "PBEsol single point with band energies (30 atoms, 36 k-points, bands at 49 k-points): 7 s on 16 vCPUs (AMD EPYC).", "PBEsol single point with band energies (30 atoms, 36 k-points, bands at 16 k-points): 9 s on 4 vCPUs (AMD EPYC).", "PBEsol DFPT permittivity and Born charges with their ground state (30 atoms, 36 k-points, 36-point k-mesh for the field's response in a reduced basis): 50 s on 16 vCPUs (AMD EPYC).", "phonopy, phonon spectrum and thermal properties from given force constants (30 atoms): 28 s on 4 vCPUs (Intel Xeon).", "phonopy, phonon dispersion from given force constants (30 atoms): 3 s on 4 vCPUs (Intel Xeon).", "Together these used 7.2 vCPU-hours."]}}